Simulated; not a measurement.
{"series": "AlHCl2*, on the clean faces of conductors", "what_changes": "the face", "about": "These values are gathered from the members' own records, and the series may have further members that aren't given here. A pair of members is compared in the methods that have both. The methods disagree on it if two put it in opposite orders, each by more than any stated margin, and it's otherwise too close to tell if one is within that margin. Signs are counted likewise. A percentage is null where the mean size is within the margin. Agreement between methods doesn't show that they're right.", "quantities": [{"quantity": "the energy of AlHCl2(g) → AlHCl2*, in eV", "methods_and_checks": ["Plane-wave PAW DFT. rev-vdW-DF2 made the structures and vibrations, from starts that learned potentials proposed, and r²SCAN+rVV10, optB88-vdW and RPBE are single points on those structures. optB88-vdW is close kin to rev-vdW-DF2, so their agreement shows little, and RPBE has no dispersion, so it binds large fragments too weakly. A star marks what is adsorbed. Each fragment is alone in its cell on a clean face, where a film that grows is crowded and rough. Energies are electronic, with no zero-point energy unless they say so. Against 9 binding energies of H, O and small molecules on Ru, Rh and Ir, derived from measurements, the mean absolute error was 0.33 eV (29% of the mean size) in rev-vdW-DF2, 0.49 (43%) in r²SCAN+rVV10, 0.33 (29%) in optB88-vdW and 0.29 (25%) in RPBE. In rev-vdW-DF2, all of them were too strong. RPBE's error is mostly that of NH₃ and two alkanes, which it binds too weakly or not at all. In rev-vdW-DF2, 7 differences between them of over 0.2 eV (0.61 on average) were 25% off, and 100% had the right sign. So rev-vdW-DF2 missed our pass mark (0.2 eV and 25%, with differences under 50% off and 85% right in sign). Trends between faces are barely tested. No measured case had a halogen, a precursor or a large ligand, or was on Mo or a compound. In all 26 whole reactions that were checked against tabulated enthalpies (of metal halides, carbonyls and RuO₄), all four methods put the way from the gaseous precursor to the film too far uphill, by a mean 1.6 to 1.9 eV a molecule (47% to 57% of the mean size). Their spread doesn't show this error, and how it's shared among the steps is unknown."], "members": [{"member": "Al₃Sc(111)", "rev-vdW-DF2": -1.71, "r²SCAN+rVV10": -1.79, "optB88-vdW": -1.73, "RPBE": -1.04}, {"member": "Al₃Ta(110)", "rev-vdW-DF2": -2.19, "r²SCAN+rVV10": -2.39, "optB88-vdW": -2.14, "RPBE": -1.5}, {"member": "Al₃Ti(110)", "rev-vdW-DF2": -1.95, "r²SCAN+rVV10": -2.12, "optB88-vdW": -1.9, "RPBE": -1.27}, {"member": "Co(0001)", "note": "In DFT 3 of its 4 starts didn't stay whole, and the lowest of those became AlCl2* + H*, so this minimum may be a high and short-lived one, whose energy is no guide to how strongly the face binds it.", "rev-vdW-DF2": -1.81, "r²SCAN+rVV10": -2.08, "optB88-vdW": -1.73, "RPBE": -0.57}, {"member": "CoAl(110)", "rev-vdW-DF2": -2.75, "r²SCAN+rVV10": -3.05, "optB88-vdW": -2.67, "RPBE": -1.99}, {"member": "Cu(111)", "rev-vdW-DF2": -1.43, "r²SCAN+rVV10": -1.88, "optB88-vdW": -1.41, "RPBE": -0.62}, {"member": "D0₂₃-ZrAl₃(110)", "rev-vdW-DF2": -2.16, "r²SCAN+rVV10": -2.34, "optB88-vdW": -2.11, "RPBE": -1.5}, {"member": "Ir(111)", "note": "It is 1.15 eV higher in rev-vdW-DF2 in the lowest pose found with no bond past the usual limit.", "rev-vdW-DF2": -3.09, "r²SCAN+rVV10": -3.62, "optB88-vdW": -3.0, "RPBE": -2.15}, {"member": "IrAl(110)", "note": "It is 1.05 eV higher in rev-vdW-DF2 in the lowest pose found with no bond past the usual limit.", "rev-vdW-DF2": -3.05, "r²SCAN+rVV10": -3.44, "optB88-vdW": -2.97, "RPBE": -2.32}, {"member": "Mo(110)", "note": "In DFT 3 of its 5 starts didn't stay whole, and the lowest of those became AlCl* + Cl* + H*, so this minimum may be a high and short-lived one, whose energy is no guide to how strongly the face binds it.", "rev-vdW-DF2": -2.6, "r²SCAN+rVV10": -2.93, "optB88-vdW": -2.54, "RPBE": -1.67}, {"member": "Ni(111)", "note": "In DFT 2 of its 6 starts didn't stay whole, and the lowest of those became AlH* + 2 Cl*, so this minimum may be a high and short-lived one, whose energy is no guide to how strongly the face binds it.", "rev-vdW-DF2": -1.73, "r²SCAN+rVV10": -2.13, "optB88-vdW": -1.73, "RPBE": -0.66}, {"member": "NiAl(100)", "rev-vdW-DF2": -2.59, "r²SCAN+rVV10": -2.77, "optB88-vdW": -2.64, "RPBE": -1.78}, {"member": "NiAl(110)", "rev-vdW-DF2": -1.92, "r²SCAN+rVV10": -2.25, "optB88-vdW": -1.85, "RPBE": -1.17}, {"member": "Ni₂Al₃(10-11)", "rev-vdW-DF2": -2.39, "r²SCAN+rVV10": -2.51, "optB88-vdW": -2.46, "RPBE": -1.69}, {"member": "Rh(111)", "rev-vdW-DF2": -2.86, "r²SCAN+rVV10": -3.32, "optB88-vdW": -2.8, "RPBE": -1.94}, {"member": "Ru(0001)", "rev-vdW-DF2": -2.93, "r²SCAN+rVV10": -3.36, "optB88-vdW": -2.85, "RPBE": -2.04}, {"member": "RuAl(100)", "rev-vdW-DF2": -2.52, "r²SCAN+rVV10": -2.74, "optB88-vdW": -2.53, "RPBE": -1.84}, {"member": "RuAl(110)", "note": "In DFT 1 of its 2 starts didn't stay whole, and the lowest of those became AlHCl* + Cl*, so this minimum may be a high and short-lived one, whose energy is no guide to how strongly the face binds it.", "rev-vdW-DF2": -2.92, "r²SCAN+rVV10": -3.31, "optB88-vdW": -2.83, "RPBE": -2.13}, {"member": "W(110)", "rev-vdW-DF2": -2.97, "r²SCAN+rVV10": -3.38, "optB88-vdW": -2.87, "RPBE": -2.14}, {"member": "γ-TiAl(110)", "rev-vdW-DF2": -1.96, "r²SCAN+rVV10": -2.17, "optB88-vdW": -1.93, "RPBE": -1.34}, {"member": "η₂-CuAl(001)", "rev-vdW-DF2": -2.09, "r²SCAN+rVV10": -2.23, "optB88-vdW": -2.16, "RPBE": -1.3}, {"member": "θ-CuAl₂(001)", "rev-vdW-DF2": -1.72, "r²SCAN+rVV10": -1.91, "optB88-vdW": -1.76, "RPBE": -1.17}, {"member": "θ-CuAl₂(101)", "rev-vdW-DF2": -1.43, "r²SCAN+rVV10": -1.6, "optB88-vdW": -1.43, "RPBE": -0.77}], "agreement": {"margin": 0.05, "all methods but RPBE": {"on_each_member's_sign": {"agree": 23, "disagree": 0}, "on_each_pair's_order": {"agree": 224, "disagree": 3, "too_close_to_tell": 26}}, "all methods": {"on_each_member's_sign": {"agree": 23, "disagree": 0}, "on_each_pair's_order": {"agree": 212, "disagree": 15, "too_close_to_tell": 26}}, "r²SCAN+rVV10 against rev-vdW-DF2": {"on_each_member's_sign": {"agree": 23, "disagree": 0}, "on_each_pair's_order": {"agree": 230, "disagree": 1, "too_close_to_tell": 22}, "mean_difference": -0.285, "mean_absolute_difference_as_percent_of_the_mean_size": 12.4, "mean_absolute_difference_in_changes_between_members_as_percent_of_their_mean_size": 23.5}, "optB88-vdW against rev-vdW-DF2": {"on_each_member's_sign": {"agree": 23, "disagree": 0}, "on_each_pair's_order": {"agree": 231, "disagree": 0, "too_close_to_tell": 22}, "mean_difference": 0.0317, "mean_absolute_difference_as_percent_of_the_mean_size": 2.4, "mean_absolute_difference_in_changes_between_members_as_percent_of_their_mean_size": 9.8}, "RPBE against rev-vdW-DF2": {"on_each_member's_sign": {"agree": 23, "disagree": 0}, "on_each_pair's_order": {"agree": 223, "disagree": 7, "too_close_to_tell": 23}, "mean_difference": 0.79, "mean_absolute_difference_as_percent_of_the_mean_size": 34.4, "mean_absolute_difference_in_changes_between_members_as_percent_of_their_mean_size": 26.9}}}]}